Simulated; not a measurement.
{"material": "amorphous SiO₂/largely crystalline HfO₂ with an oxide layer of 50% Nb and 50% Sc", "family": "dipole layers between amorphous silica and largely crystalline hafnia", "design": {"dopant": "Sc", "codopant": "Nb", "share": 50}, "added_cations_1e14_per_cm2": {"Nb": 3.63, "Sc": 3.63}, "method": "Learned potentials made this structure. NEP89 quenched the two films, and PET-MAD relaxed them, and then, with every mass set to 25 u, melted the middle of the stack at 5000 K, held it at 3200 K for 4.5 ps, cooled it to 1400 K in 9 ps and then to 100 K, and relaxed it. r²SCAN at 500 eV (PAW, Γ point, dipole correction) then relaxed it for up to 12 steps, towards 0.12 eV/Å. Atoms tagged 0 stayed where the potentials put them, and those tagged 2 moved as one body. The undoped stacks' and crystalline oxides' values were calculated beforehand in the DFT code, with the same PAW files. A threshold shift is the vacuum step of a blank, which is the same stack with a layer of HfO₂, less this stack's.", "check_against_measurements": "This method missed its check: for six elements, differences between mean shifts were 0.32 V off, where 0.25 was allowed and predicting no change gives 0.44. That supports a large change's direction, and not its size. The other quantities are unchecked. No measured shift was compared for Nb. Measured with Sc alone, in other stacks: −0.05 V for a whole film of its oxide, with fixed charge taken out (Adachi et al., ECS Transactions 11(4), 157, 2007).", "limits": "There is no silicon channel, gate metal or fixed charge, and the layer was put at the interface by hand. The potentials have no explicit long-range electrostatics. PET-MAD's energies favour large dipoles more than r²SCAN's do, so it probably exaggerates differences between layers. The slab's free faces can set its gap. The melt's height is fixed by an assumed volume for each oxide, which the added thickness mostly repeats.", "note": "This is one small glass. Its step scatters from glass to glass by 0.6 to 1.2 V, depending on the layer, so only the mean of many is a prediction. A state's shares are as the DFT code divides it among the atoms, and another division would give other shares.", "zero_of_the_shifts": "The blank only adds HfO₂ to HfO₂, which should shift nothing, yet its vacuum step lies 0.26 ± 0.05 V from that of the stack with no layer, for an unknown cause. So the zero of these shifts is unsure by about that much, and those from the blank were mostly more negative than the measured ones. This layer's mean shift is negative from the blank and positive from the stack with no layer, so the calculation doesn't show which way it moves a threshold.", "threshold_shift_of_all_cells_V": {"mean": -0.1, "standard_error": 0.065, "cells": 128, "mean_from_the_stack_with_no_layer": 0.164}, "r2SCAN": {"vacuum_step_hafnia_less_silica_eV": -1.24, "slab_gap_eV": 3.214, "highest_filled_state_shares": {"Si": 0.0, "O": 0.95, "Hf": 0.04, "Nb": 0.01, "Sc": 0.0}, "lowest_empty_state_shares": {"Si": 0.0, "O": 0.31, "Hf": 0.03, "Nb": 0.62, "Sc": 0.03}, "threshold_shift_V": -0.852, "largest_force_left_eV_per_angstrom": 0.112, "dopants": {"Nb": {"effective_coordination_number": 5.47, "oxygen_bond_angstrom": 1.969, "share_of_its_oxygens_on_Si": 0.25, "share_of_its_oxygens_on_Hf": 0.55}, "Sc": {"effective_coordination_number": 4.59, "oxygen_bond_angstrom": 2.053, "share_of_its_oxygens_on_Si": 0.53, "share_of_its_oxygens_on_Hf": 0.4}}, "Si_O_Si_bridges": 40, "oxygens_on_one_Si": 16, "O_O_bonds": 0}, "structure_from_the_learned_potentials": {"cell_angstrom": [10.5, 10.5, 29.0], "elements": "Si O Si Si Si O O O O Si O O Si O O O O O Si O O Si O O Si Si O Si O Si O O O O Si O O Si O Si O O O Si Si O Si Si Si O Si O O O Si O O O O O O O O Si O O O O O Si O O O Hf Hf Hf Hf Hf Hf O Hf O Hf O O O O O Hf Hf O O O O Hf O O O Hf O O O O O Hf O O O O Hf Hf Hf Hf O O O O O O O O Hf O Hf O O O Hf O O O O Hf O O O O Hf O Hf O O Hf O Nb O O O Nb O O Nb Sc O Sc O Nb O O O O O O O O Sc O Sc", "tags": "111101100011101111100011001001100010010001111001001111000110010000110111121221211111212122211222211112121211212212112211112112211122112222221222111111111111111111111111", "positions_angstrom": [[9.221, 6.958, 13.28], [7.963, 6.694, 12.303], [6.705, 7.636, 11.806], [2.678, 7.971, 9.218], [8.864, 7.868, 6.243], [8.934, 8.18, 14.212], [9.652, 7.956, 10.005], [5.533, 2.681, 6.581], [7.373, 4.471, 5.941], [2.384, 2.802, 8.796], [0.58, 1.007, 13.916], [9.235, 3.877, 10.223], [4.84, 3.061, 13.774], [10.433, 10.126, 8.472], [3.462, 9.391, 9.291], [9.03, 1.4, 9.665], [10.5, 9.708, 11.871], [3.251, 1.638, 9.567], [8.233, 7.488, 9.337], [9.747, 3.645, 5.292], [7.304, 3.575, 8.385], [9.928, 2.061, 5.672], [3.608, 2.998, 18.424], [2.138, 2.565, 16.426], [4.35, 5.27, 8.701], [6.373, 3.944, 7.091], [1.787, 7.98, 10.62], [0.784, 9.171, 7.459], [3.167, 4.187, 8.581], [9.258, 4.557, 15.216], [5.031, 4.068, 12.529], [6.188, 0.344, 5.562], [8.029, 0.079, 7.407], [1.421, 7.861, 8.145], [10.092, 2.511, 10.284], [2.064, 2.247, 7.333], [4.922, 0.519, 7.915], [4.605, 5.345, 11.651], [10.311, 8.581, 6.322], [8.949, 4.845, 6.074], [3.718, 6.763, 8.78], [7.865, 3.833, 14.722], [8.503, 0.71, 13.072], [8.51, 4.524, 8.938], [4.256, 0.346, 9.39], [1.906, 10.106, 6.776], [2.13, 1.106, 6.2], [10.093, 0.604, 12.662], [5.07, 1.144, 6.414], [5.334, 5.141, 7.432], [2.723, 8.167, 15.517], [6.506, 8.961, 12.694], [5.321, 0.366, 10.604], [7.952, 5.915, 9.484], [7.746, 10.481, 5.802], [3.649, 1.097, 5.616], [9.071, 6.394, 5.568], [5.032, 4.963, 10.127], [5.088, 3.96, 15.139], [9.815, 1.931, 7.301], [0.899, 1.515, 5.201], [5.919, 1.856, 13.518], [9.45, 4.824, 7.63], [9.256, 0.728, 8.24], [8.181, 7.773, 7.728], [7.981, 8.925, 5.362], [3.354, 2.42, 13.97], [10.411, 1.852, 11.686], [8.751, 1.072, 5.084], [0.277, 8.28, 11.135], [7.053, 8.13, 10.26], [0.975, 2.908, 9.565], [3.829, 7.899, 18.563], [7.038, 9.056, 23.486], [1.686, 5.813, 13.338], [8.788, 6.472, 22.387], [5.285, 1.22, 22.385], [8.796, 7.2, 18.259], [5.286, 6.469, 22.389], [8.642, 8.555, 16.933], [6.945, 4.886, 19.812], [5.209, 1.827, 16.646], [10.449, 4.761, 19.81], [1.673, 8.882, 19.608], [1.785, 10.351, 23.856], [2.324, 4.873, 14.987], [0.041, 5.063, 21.908], [1.906, 6.179, 20.292], [0.037, 9.059, 23.487], [1.786, 6.47, 22.392], [0.033, 10.312, 21.903], [10.474, 3.378, 18.241], [6.433, 6.761, 15.851], [3.534, 10.308, 21.901], [0.037, 3.806, 23.489], [7.038, 2.333, 22.097], [1.784, 2.657, 23.913], [5.168, 5.999, 20.271], [3.435, 4.16, 16.46], [5.048, 5.112, 17.459], [6.945, 0.824, 18.436], [8.788, 7.908, 23.914], [1.614, 8.195, 16.684], [5.286, 10.349, 23.858], [7.165, 9.956, 19.877], [0.038, 7.589, 22.097], [5.348, 3.514, 20.055], [1.159, 3.809, 13.005], [8.784, 10.349, 23.862], [3.739, 9.684, 19.827], [8.788, 1.221, 22.387], [3.537, 9.056, 23.485], [0.096, 10.151, 19.82], [1.786, 7.91, 23.916], [5.537, 8.909, 20.086], [6.537, 10.415, 15.221], [7.038, 10.306, 21.901], [3.536, 7.582, 22.1], [5.856, 8.928, 17.178], [8.824, 0.905, 20.246], [2.65, 5.353, 17.975], [8.769, 2.147, 18.392], [0.036, 2.34, 22.094], [1.597, 2.235, 18.491], [0.087, 7.105, 12.306], [7.038, 7.583, 22.098], [8.784, 5.098, 23.859], [1.872, 7.206, 18.411], [8.744, 6.167, 20.248], [8.525, 1.807, 16.484], [5.287, 2.657, 23.911], [3.533, 5.056, 21.906], [3.516, 4.717, 19.827], [3.555, 9.629, 15.454], [7.034, 5.057, 21.903], [3.536, 2.334, 22.098], [5.284, 5.098, 23.861], [3.535, 3.805, 23.489], [8.788, 2.657, 23.915], [1.784, 1.222, 22.383], [8.888, 8.856, 19.57], [5.287, 7.908, 23.912], [7.037, 3.804, 23.487], [1.786, 5.1, 23.868], [1.433, 2.688, 14.412], [9.829, 5.636, 14.065], [8.751, 5.356, 16.533], [10.406, 3.448, 15.314], [5.001, 10.455, 16.381], [5.4, 6.715, 11.962], [5.2, 0.952, 20.275], [5.391, 2.109, 18.698], [6.752, 4.755, 16.284], [1.713, 3.623, 20.032], [7.44, 8.526, 15.46], [0.042, 0.839, 18.248], [5.19, 7.06, 17.419], [3.865, 7.091, 16.042], [4.033, 0.269, 18.165], [3.042, 5.64, 11.942], [6.962, 6.405, 18.372], [0.055, 6.282, 18.393], [6.926, 3.405, 18.13], [8.684, 3.679, 19.92], [1.812, 0.914, 20.167], [6.448, 0.343, 12.202], [2.169, 7.604, 14.126], [7.694, 1.694, 14.808]]}, "structure_after_r2SCAN": {"cell_angstrom": [10.5, 10.5, 29.0], "elements": "Si O Si Si Si O O O O Si O O Si O O O O O Si O O Si O O Si Si O Si O Si O O O O Si O O Si O Si O O O Si Si O Si Si Si O Si O O O Si O O O O O O O O Si O O O O O Si O O O Hf Hf Hf Hf Hf Hf O Hf O Hf O O O O O Hf Hf O O O O Hf O O O Hf O O O O O Hf O O O O Hf Hf Hf Hf O O O O O O O O Hf O Hf O O O Hf O O O O Hf O O O O Hf O Hf O O Hf O Nb O O O Nb O O Nb Sc O Sc O Nb O O O O O O O O Sc O Sc", "tags": "111101100011101111100011001001100010010001111001001111000110010000110111121221211111212122211222211112121211212212112211112112211122112222221222111111111111111111111111", "positions_angstrom": [[9.341, 6.8, 13.238], [8.048, 6.575, 12.294], [6.802, 7.538, 11.817], [2.691, 7.965, 9.201], [8.864, 7.868, 6.243], [9.093, 8.028, 14.168], [9.727, 7.854, 9.966], [5.533, 2.681, 6.581], [7.373, 4.471, 5.941], [2.384, 2.802, 8.796], [0.706, 0.846, 13.82], [9.246, 3.848, 10.225], [4.997, 2.908, 13.65], [10.433, 10.126, 8.472], [3.431, 9.406, 9.272], [8.99, 1.392, 9.657], [10.569, 9.58, 11.819], [3.262, 1.644, 9.571], [8.28, 7.452, 9.327], [9.747, 3.645, 5.292], [7.304, 3.575, 8.385], [9.928, 2.061, 5.672], [3.813, 2.657, 18.309], [2.307, 2.26, 16.296], [4.35, 5.27, 8.701], [6.373, 3.944, 7.091], [1.857, 7.886, 10.612], [0.784, 9.171, 7.459], [3.167, 4.187, 8.581], [9.419, 4.343, 15.152], [5.212, 3.966, 12.452], [6.188, 0.344, 5.562], [8.029, 0.079, 7.407], [1.421, 7.861, 8.145], [10.095, 2.474, 10.275], [2.064, 2.247, 7.333], [4.922, 0.519, 7.915], [4.721, 5.247, 11.616], [10.311, 8.581, 6.322], [8.949, 4.845, 6.074], [3.718, 6.763, 8.78], [8.038, 3.602, 14.671], [8.597, 0.536, 13.011], [8.519, 4.502, 8.94], [4.251, 0.341, 9.384], [1.906, 10.106, 6.776], [2.13, 1.106, 6.2], [10.179, 0.471, 12.6], [5.07, 1.144, 6.414], [5.334, 5.141, 7.432], [2.884, 7.905, 15.446], [6.596, 8.846, 12.723], [5.334, 0.302, 10.582], [7.954, 5.891, 9.482], [7.746, 10.481, 5.802], [3.649, 1.097, 5.616], [9.071, 6.394, 5.568], [5.103, 4.93, 10.074], [5.272, 3.723, 15.049], [9.815, 1.931, 7.301], [0.899, 1.515, 5.201], [6.068, 1.702, 13.404], [9.45, 4.824, 7.63], [9.256, 0.728, 8.24], [8.181, 7.773, 7.728], [7.981, 8.925, 5.362], [3.504, 2.274, 13.806], [10.435, 1.74, 11.631], [8.751, 1.072, 5.084], [0.344, 8.147, 11.109], [7.147, 8.116, 10.297], [0.971, 2.896, 9.56], [4.006, 7.538, 18.463], [7.237, 8.573, 23.388], [1.787, 5.601, 13.281], [8.987, 5.989, 22.289], [5.485, 0.737, 22.287], [8.967, 6.789, 18.138], [5.485, 5.986, 22.29], [8.758, 8.218, 16.893], [7.14, 4.492, 19.713], [5.376, 1.562, 16.545], [10.661, 4.356, 19.696], [1.858, 8.47, 19.539], [1.984, 9.868, 23.758], [2.481, 4.616, 14.886], [0.24, 4.58, 21.81], [2.102, 5.744, 20.187], [0.236, 8.576, 23.389], [1.985, 5.987, 22.294], [0.233, 9.83, 21.805], [10.686, 3.002, 18.128], [6.638, 6.477, 15.76], [3.734, 9.825, 21.803], [0.236, 3.323, 23.391], [7.237, 1.85, 21.999], [1.984, 2.174, 23.814], [5.359, 5.576, 20.179], [3.6, 3.848, 16.351], [5.19, 4.825, 17.35], [7.134, 0.482, 18.333], [8.987, 7.424, 23.816], [1.8, 7.895, 16.636], [5.485, 9.866, 23.759], [7.362, 9.564, 19.756], [0.237, 7.106, 21.999], [5.542, 3.097, 19.992], [1.251, 3.619, 12.886], [8.984, 9.866, 23.763], [3.922, 9.307, 19.712], [8.987, 0.738, 22.288], [3.736, 8.573, 23.387], [0.281, 9.734, 19.72], [1.986, 7.427, 23.817], [5.738, 8.519, 19.916], [6.68, 10.204, 15.136], [7.238, 9.823, 21.803], [3.735, 7.099, 22.001], [5.975, 8.659, 17.025], [9.017, 0.481, 20.147], [2.814, 4.989, 17.862], [8.981, 1.762, 18.301], [0.236, 1.858, 21.996], [1.799, 1.842, 18.377], [0.177, 6.942, 12.245], [7.237, 7.1, 22.0], [8.983, 4.616, 23.76], [2.052, 6.833, 18.32], [8.922, 5.734, 20.129], [8.724, 1.526, 16.382], [5.486, 2.174, 23.813], [3.732, 4.573, 21.807], [3.707, 4.326, 19.723], [3.68, 9.375, 15.343], [7.234, 4.574, 21.805], [3.735, 1.85, 22.0], [5.484, 4.615, 23.763], [3.735, 3.322, 23.39], [8.988, 2.174, 23.816], [1.983, 0.739, 22.285], [9.088, 8.45, 19.47], [5.486, 7.425, 23.814], [7.236, 3.322, 23.388], [1.986, 4.617, 23.77], [1.59, 2.51, 14.296], [9.933, 5.464, 14.018], [8.924, 5.098, 16.5], [10.598, 3.279, 15.244], [5.132, 10.202, 16.258], [5.492, 6.624, 11.949], [5.406, 0.531, 20.174], [5.582, 1.745, 18.617], [6.916, 4.465, 16.24], [1.916, 3.196, 19.92], [7.577, 8.312, 15.41], [0.23, 0.46, 18.162], [5.382, 6.767, 17.299], [4.06, 6.838, 15.917], [4.21, -0.04, 18.064], [3.153, 5.485, 11.902], [7.113, 6.039, 18.279], [0.249, 5.922, 18.313], [7.086, 3.079, 18.032], [8.882, 3.26, 19.803], [2.026, 0.482, 20.053], [6.543, 0.196, 12.113], [2.281, 7.367, 14.066], [7.812, 1.466, 14.749]]}, "run_times": ["melt and quench of 2 cells with the learned potential PET-MAD, 64 runs (168 atoms): 2,104 to 5,550 s each on 4 vCPUs (AMD EPYC, Intel Xeon).", "r²SCAN relaxation, 128 runs (168 atoms): 101 to 1,248 s each on 16 vCPUs (AMD EPYC, Intel Xeon).", "HSE06 single point, 4 runs (168 atoms): 422 to 907 s each on 16 vCPUs (AMD EPYC, Intel Xeon)."]}